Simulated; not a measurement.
{"formula": "Sr2MgBiSb", "space_group": "Cmc2_1", "property": "Mössbauer parameters", "of": {"nucleus": "121Sb"}, "method": {"name": "r²SCAN+rVV10", "program": "dft", "known_error": "In our tests its isomer shifts missed 16 measured ones by 0.5 mm/s on average, and its quadrupole couplings missed 83 measured ones of various elements, three of them Sb's, by 10% in the median."}, "notes": ["The parameters are for atoms at rest. Velocities are for the γ ray of 37.13 keV. The coupling is eQVzz, for the ground level's tabulated quadrupole moment Q of −543 mb (Stone, IAEA, INDC(NDS)-0833, 2021).", "The isomer shift is against InSb, from the density at the nucleus by a straight line that is fitted to the measured shifts of 16 sites. In our tests that line put InSb itself at +0.47 mm/s, and not at zero. How well it ranks similar crystals hasn't been tested.", "Spin–orbit coupling is left out, which can move the gradients at and beside Bi and Sb. In our tests it moved some heavy elements' by next to nothing, and Bi's in Bi₂Se₃ by over half.", "The remaining notes are on the crystal's structure and ground state.", "Without spin–orbit coupling, the gap in r²SCAN+rVV10 of a compound of Pb, Bi or Po can be far wider than the real one, as it is in PbTe and Bi₂Te₃.", "With spin–orbit coupling a gap in r²SCAN+rVV10 is usually too narrow, so it needn't be nearer the real one than the gap without."], "values": {"sites": {"Sb": {"isomer_shift_mm_per_s": 1.4, "quadrupole_coupling_mm_per_s": -4.32, "Vzz_1e21_V_per_m2": 9.86, "asymmetry": 0.48, "Vzz_axis": "at 44° to its shortest bond (to Mg)"}}}, "structure": {"cell": {"a": 4.822, "b": 18.128, "c": 7.845}, "sites": [["Sr", "4a", 0, 0.0262, 0], ["Sr", "4a", 0, 0.1993, 0.3149], ["Mg", "4a", 0, 0.4051, 0.1557], ["Bi", "4a", 0, 0.173, 0.7501], ["Sb", "4a", 0, 0.4371, 0.7875]], "relaxed_in": "r²SCAN+rVV10", "starting_structure": "a calculated one from the Open Quantum Materials Database"}, "ground_state": {"method": "r²SCAN+rVV10", "program": "dft", "energy_above_hull_meV_per_atom": 0, "magnetic_order": "none"}, "notes_on_the_results": {"notes": ["By Löwdin's projections, Sb's valence shell holds 1.52 s and 4.24 p electrons, of which the p orbital along the axis of Vzz holds 1.40 electrons, and the two across it 1.42 each on average. These counts move charge from anions to cations, so they compare only between sites with like neighbours, and to about 0.03 electron. In our tests an imbalance of under 0.2 electron followed the gradient poorly. In a few test crystals an s electron was worth about −19 mm/s of shift, and a p electron +1."]}, "run_times": {"this_property": ["r²SCAN+rVV10 single point with electric field gradients (10 atoms, 144 k-points): 42 s on 4 vCPUs (AMD EPYC).", "r²SCAN+rVV10 single point (10 atoms, 144 k-points): 45 s on 4 vCPUs (AMD EPYC).", "Together these used 5.8 vCPU-minutes."]}}